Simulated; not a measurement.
{"formula": "Ca2Pt4SnSi3", "space_group": "P-4m2", "property": "plasma frequency and Fermi velocity", "method": {"name": "r²SCAN", "program": "The DFT code and BoltzTraP2 26.3.1", "known_error": "In our tests on 28 metals, its plasma frequencies missed the measured ones by 13% in the median and were mostly too high, most of all in the magnets Fe and FeSn, at 1.7 and 2.6 times the measured."}, "notes": ["BoltzTraP2 interpolated the bands from 276 irreducible k-points. The sums over the Fermi surface are at 300 K, without spin–orbit coupling. The plasma frequency is Drude's, unscreened. All electrons are taken to have one mean free path λ, which isn't calculated. Correlations that make electrons heavier are left out."], "values": {"plasma_frequency_eV": 4.74, "rms_fermi_velocity_1e5_m_per_s": 6.53, "resistivity_times_mean_free_path_1e-16_ohm_m2": 14.7, "lowest_plasma_frequency_eV": 2.16, "highest_plasma_frequency_eV": 5.6, "resistivity_times_mean_free_path_along_best_axis_1e-16_ohm_m2": 10.5, "resistivity_times_mean_free_path_along_worst_axis_1e-16_ohm_m2": 76.6}, "structure": {"cell": {"a": 4.24, "c": 10.282}, "sites": [["Ca", "2g", 0, 0.5, 0.242], ["Pt", "1a", 0, 0, 0], ["Pt", "1b", 0.5, 0.5, 0], ["Pt", "2g", 0, 0.5, 0.6473], ["Sn", "1c", 0.5, 0.5, 0.5], ["Si", "1d", 0, 0, 0.5], ["Si", "2g", 0, 0.5, 0.8772]], "relaxed_in": "r²SCAN", "starting_structure": "a calculated one from the Alexandria database"}, "ground_state": {"method": "r²SCAN", "program": "dft", "energy_above_hull_meV_per_atom": 45, "magnetic_order": "none"}, "notes_on_the_results": {"notes": ["The plasma frequency is 5.60 eV in the ab plane and 2.16 along c, with a root mean square of 4.74. On their own k-mesh, these sums have 0.37 states per eV and atom at the Fermi level.", "The resistivity times λ is 10.5 × 10⁻¹⁶ Ω m² in the ab plane and 76.6 along c, with a harmonic mean of 14.7."]}, "run_times": {"this_property": ["r²SCAN single point with band energies (10 atoms, 256 k-points, bands at 50 k-points): 25 s on 4 vCPUs (AMD EPYC).", "r²SCAN single point with band energies, 4 runs (10 atoms, 256 k-points): from 16 s (bands at 126 k-points) to 30 s (bands at 320 k-points) on 16 vCPUs (AMD EPYC), summing to 89 s.", "BoltzTraP2, band interpolation and Boltzmann transport, 3 runs (10 atoms, 7 bands): from 5 s (50 irreducible k-points) to 7 s (276 irreducible k-points) on 4 vCPUs (AMD EPYC), summing to 19 s.", "Together these used 27 vCPU-minutes."]}}